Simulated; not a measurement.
{"series": "Exchange of hydroxide, oxide or water for C₇H₆O₃, to give M(IV) with 1 × salicylate, at a net charge of +2", "what_changes": "the element M", "about": "These values are gathered from the members' own records, and the series may have further members that aren't given here. A pair of members is compared in the methods that have both. The methods disagree on it if two put it in opposite orders, each by more than any stated margin, and it's otherwise too close to tell if one is within that margin. Signs are counted likewise. A percentage is null where the mean size is within the margin. Agreement between methods doesn't show that they're right.", "quantities": [{"quantity": "log₁₀ K of exchange, with 12 outer waters", "methods_and_checks": ["Single points in def2-TZVPD and SMD water, with any CCSD(T) in a local approximation (DLPNO) and near its basis limit, on B3LYP-D4's structures and vibrations of the lowest forms that a learned potential proposed, at 25 °C. Any CCSD(T) has ωB97M-V's outer waters. All methods share their arrangements, which scatter by about 6 kJ/mol a solute, so small differences between members may be chance. We found too few measured constants of this sort to check it. As a rough guide, this is the check of our binding constants. Against 553 binding constants that were measured, or follow from measured constants, ωB97M-V's values with 12 outer waters were 2.5 powers of ten off on average (50% of their mean size), with a mean error of +1.8."], "members": [{"member": "Ti", "note": "[TiO(H₂O)₅]²⁺ + C₇H₆O₃ ⇌ [Ti(C₇H₅O₃)(OH)(H₂O)₃]²⁺ + 2 H₂O. Its record lists a doubt.", "ωB97M-V": 3.9, "PBE0-D3(BJ)": 5.0, "r²SCAN-D4": 6.1}, {"member": "Zr", "note": "[Zr(OH)₂(H₂O)₆]²⁺ + C₇H₆O₃ ⇌ [Zr(C₇H₄O₃)(H₂O)₆]²⁺ + 2 H₂O.", "ωB97M-V": 8.7, "PBE0-D3(BJ)": 9.6, "r²SCAN-D4": 8.3}, {"member": "Hf", "note": "[Hf(OH)₂(H₂O)₆]²⁺ + C₇H₆O₃ ⇌ [Hf(C₇H₄O₃)(H₂O)₆]²⁺ + 2 H₂O.", "ωB97M-V": 10.2, "PBE0-D3(BJ)": 9.8, "r²SCAN-D4": 8.6}], "agreement": {"margin": 0.5, "all methods": {"on_each_member's_sign": {"agree": 3, "disagree": 0}, "on_each_pair's_order": {"agree": 2, "disagree": 0, "too_close_to_tell": 1}}, "PBE0-D3(BJ) against ωB97M-V": {"on_each_member's_sign": {"agree": 3, "disagree": 0}, "on_each_pair's_order": {"agree": 2, "disagree": 0, "too_close_to_tell": 1}, "mean_difference": 0.533, "mean_absolute_difference_as_percent_of_the_mean_size": 10.5, "mean_absolute_difference_in_changes_between_members_as_percent_of_their_mean_size": 23.8}, "r²SCAN-D4 against ωB97M-V": {"on_each_member's_sign": {"agree": 3, "disagree": 0}, "on_each_pair's_order": {"agree": 2, "disagree": 0, "too_close_to_tell": 1}, "mean_difference": 0.0667, "mean_absolute_difference_as_percent_of_the_mean_size": 18.4, "mean_absolute_difference_in_changes_between_members_as_percent_of_their_mean_size": 60.3}}}, {"quantity": "log₁₀ K of exchange, with no outer waters", "methods_and_checks": ["Single points in def2-TZVPD and SMD water, with any CCSD(T) in a local approximation (DLPNO) and near its basis limit, on B3LYP-D4's structures and vibrations of the lowest forms that a learned potential proposed, at 25 °C. Each species' form was chosen by ωB97M-V, allowing for outer waters, and so needn't be its lowest without them, or in another method. We found too few measured constants of this sort to check it. As a rough guide, this is the check of our binding constants. Against 553 binding constants that were measured, or follow from measured constants, ωB97M-V's values with no outer waters were 9.3 powers of ten off on average (185% of their mean size), with a mean error of +9.3."]}, {"quantity": "the product's shortest bond from the centre to that ligand, in Å", "methods_and_checks": ["B3LYP-D4 in C-PCM water, with no outer waters. Each species' form was chosen by ωB97M-V, allowing for outer waters, and so needn't be its lowest without them, or in another method."], "members": [{"member": "Ti", "note": "In [Ti(C₇H₅O₃)(OH)(H₂O)₃]²⁺.", "B3LYP-D4": 1.812}, {"member": "Zr", "note": "In [Zr(C₇H₄O₃)(H₂O)₆]²⁺.", "B3LYP-D4": 2.003}, {"member": "Hf", "note": "In [Hf(C₇H₄O₃)(H₂O)₆]²⁺.", "B3LYP-D4": 2.018}]}]}